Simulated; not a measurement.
{"formula": "HfZr3Fe8", "space_group": "R3m", "property": "relaxed structure and formation energy", "method": {"name": "r²SCAN", "program": "dft", "known_error": "On magnetic metals in our tests, it missed measured formation enthalpies by 0.08 eV per atom and volumes by 2% on average. Its competing phases and elements may have used any of our builds. Put on one zero, their energies agreed within 0.13 meV per atom in nine of ten, but about one magnetic run in fifty ended in another state."}, "notes": ["A learned potential took the relaxation's first steps, and DFT finished it. No distortion of lower symmetry was looked for, except any that an order of spins or orbitals brings, so the crystal may be unstable against one.", "The values with spin–orbit coupling rest on a further run, with no atom moved and the spins started along c. All the others leave it out.", "The hull is built from a list of measured and predicted phases of these elements, in the same method. Most of those were relaxed by a learned potential and then loosely by DFT, which in a few left the potential's cell as it was.", "In our tests the cohesive energies of 22 transition metals missed by 0.4 eV per atom on average, and a compound carries its elements' errors in proportion.", "The states at the Fermi level are averaged over about 0.1 eV.", "A label such as Zr1 counts that element's sites, in the structure's order.", "The formation energy is relative to hcp Hf, ω-Zr (lower in r²SCAN than its usual form) and ferromagnetic bcc Fe.", "Our list of phases has no other structure of this formula, so none was compared.", "r²SCAN puts the magnetic metals Cr, Fe and Co too low in energy beside many of their compounds, so one that has been made can seem unstable, most of all where that element is among its competing phases. In our tests, the formation energies of CoSb, Co₂P, Zr₂Co, HfCo₂, FeGe, FeSi and Cr₃Si lay about 0.1 to 0.2 eV per atom above measured ones, but those of Pt's alloys with Cr or Fe (CrPt₃, FePt, FePt₃ and Fe₃Pt) lay about as far below.", "r²SCAN can give a metal moments that are too large, or that the real one lacks, and can choose the wrong order."], "structure": {"cell": {"a": 5.008, "c": 24.537}, "sites": [["Hf", "3a", 0, 0, 0], ["Zr", "3a", 0, 0, 0.1247], ["Zr", "3a", 0, 0, 0.4999], ["Zr", "3a", 0, 0, 0.6252], ["Fe", "3a", 0, 0, 0.3126], ["Fe", "3a", 0, 0, 0.8124], ["Fe", "9b", 0.1664, 0.8336, 0.8962], ["Fe", "9b", 0.1667, 0.8333, 0.3954]], "relaxed_in": "r²SCAN", "before_relaxation": {"source": "a guess, made by putting other elements into another crystal's structure, and relaxing or resizing it with learned potentials", "space_group": "R3m", "cell": {"a": 5.003, "c": 24.531}, "sites": [["Hf", "3a", 0, 0, 0], ["Zr", "3a", 0, 0, 0.1247], ["Zr", "3a", 0, 0, 0.4998], ["Zr", "3a", 0, 0, 0.6249], ["Fe", "3a", 0, 0, 0.3125], ["Fe", "3a", 0, 0, 0.8124], ["Fe", "9b", 0.1663, 0.8337, 0.8961], ["Fe", "9b", 0.1668, 0.8332, 0.3953]]}}, "values": {"formation_energy_eV_per_atom": -0.212, "energy_above_hull_meV_per_atom": 1, "cohesive_energy_eV_per_atom": 5.28, "band_gap_eV": 0.0, "states_at_fermi_level_per_eV_per_atom": 0.55, "unenhanced_sommerfeld_coefficient_mJ_per_K2_per_mol_of_atoms": 1.3, "density_g_per_cm3": 8.4, "volume_Å3_per_atom": 14.8, "magnetic_order": "ferrimagnetic", "kind_of_order_is_decided_in_this_method": true, "net_moment_μB_per_formula_unit": 14.36, "formation_energy_with_spin_orbit_eV_per_atom": -0.214, "band_gap_with_spin_orbit_eV": 0.0, "states_at_fermi_level_with_spin_orbit_per_eV_per_atom": 0.58, "dimensions_of_bonding": 3, "is_polar": true, "nearest_neighbours_Å": {"Fe–Fe": 2.49, "Zr–Fe": 2.92, "Hf–Fe": 2.93}, "neighbours": {"Hf": "12 Fe (9 at 2.93 and 3 at 2.94 Å) and 4 Zr (1 at 3.06 and 3 at 3.07 Å)", "Zr1": "12 Fe (9 at 2.94 and 3 at 2.95 Å), 1 Hf at 3.06 Å and 3 Zr at 3.07 Å", "Zr2": "12 Fe at 2.94 Å and 4 Zr at 3.07 Å", "Zr3": "12 Fe (3 at 2.92, 6 at 2.93 and 3 at 2.94 Å), 3 Hf at 3.07 Å and 1 Zr at 3.07 Å", "Fe1": "6 Fe (3 at 2.49 and 3 at 2.50 Å), 3 Zr at 2.94 Å and 3 Hf at 2.94 Å [icosahedron]", "Fe2": "6 Fe at 2.51 Å and 6 Zr at 2.94 Å [icosahedron]", "Fe3": "6 Fe (3 at 2.50 and 3 at 2.51 Å), 1 Hf at 2.93 Å and 5 Zr (2 at 2.93, 2 at 2.94 and 1 at 2.95 Å) [icosahedron]", "Fe4": "6 Fe (1 at 2.49, 4 at 2.50 and 1 at 2.51 Å), 4 Zr (1 at 2.92 and 3 at 2.94 Å) and 2 Hf at 2.93 Å [icosahedron]"}, "lowest_mixture_of_other_formulas": [{"formula": "ZrFe2", "space_group": "Fd-3m", "share_of_atoms": 0.75, "formation_energy_eV_per_atom": -0.199, "structure_is_from": "the Materials Project"}, {"formula": "HfFe2", "space_group": "Fd-3m", "share_of_atoms": 0.25, "formation_energy_eV_per_atom": -0.256, "structure_is_from": "the Materials Project"}], "energy_above_that_mixture_meV_per_atom": 1}, "notes_on_the_results": {"notes": ["The relaxed crystal is itself among the listed phases, one built by analogy with a form of YZr₃Fe₈."]}, "run_times": {"relaxation_and_ground_state": ["The learned potential PET-OMat, first guess at the structure, which DFT may not use (12 atoms): 13 s on 4 vCPUs (Intel Xeon).", "r²SCAN single point, 2 runs (12 atoms, spin-polarised): 40 s (64 k-points) and 77 s (256 k-points, light settings) on 4 vCPUs (AMD EPYC).", "r²SCAN single point (12 atoms, 256 k-points, spin-polarised, light settings): 5.9 min on 32 vCPUs (AMD EPYC).", "r²SCAN relaxation, 5 runs (spin-polarised): from 24 s (24 atoms, 128 k-points, 5 steps) to 56 s (12 atoms, 256 k-points, 6 steps) on 16 vCPUs (AMD EPYC), summing to 2.9 min.", "r²SCAN single point, 9 runs (12 atoms, 256 k-points, light settings): from 18 s to 61 s (spin-polarised) on 4 vCPUs (AMD EPYC), summing to 5.9 min.", "r²SCAN single point, 13 runs (spin-polarised): from 20 s (12 atoms, 500 k-points) to 62 s (24 atoms, 256 k-points) on 16 vCPUs (AMD EPYC), summing to 7.8 min.", "r²SCAN single point, with its SCF unconverged (12 atoms, 256 k-points, spin-polarised, light settings): 5.9 min on 16 vCPUs (AMD EPYC).", "r²SCAN single point with band energies (12 atoms, 500 k-points, bands at 150 k-points, spin-polarised): 48 s on 16 vCPUs (AMD EPYC).", "r²SCAN single point with density of states (12 atoms, 108 k-points, 864-point k-mesh for the density of states, spin-polarised): 21 s on 16 vCPUs (AMD EPYC).", "r²SCAN+SOC single point with density of states (12 atoms, 108 k-points, 864-point k-mesh for the density of states): 61 s on 16 vCPUs (AMD EPYC).", "Together these used 8.7 vCPU-hours."]}}